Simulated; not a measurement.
{"formula": "MgCoSn", "space_group": "P4/nmm", "property": "magnetic ordering temperature, exchange couplings and magnons", "method": {"name": "r²SCAN linear response, with a classical Monte Carlo", "program": "The DFT code and UppASD 6.0.2"}, "notes": ["The spins are turned slightly, with all the electrons free to relax, and the energy is mapped on E = −Σ J e·e over pairs of unit vectors, so a positive J favours parallel spins.", "The model leaves out anisotropy, which can hold a collinear order against a small gain.", "The Curie–Weiss temperature is much rougher than an ordering temperature, and can have the wrong sign where couplings compete.", "A coupling's neighbours are the number of such pairs that an atom of its first site has, on average.", "The values leave out spin–orbit coupling.", "The remaining notes are on the crystal's structure and ground state.", "r²SCAN puts the magnetic metals Cr, Fe and Co too low in energy beside many of their compounds, so one that has been made can seem unstable, most of all where that element is among its competing phases. r²SCAN puts grey tin, the reference for Sn, about 0.1 eV per atom too far below white tin, the metal (against the real difference in Mehl et al., arXiv:2010.07168). So a metal's formation energy can be about 0.1 eV too high for each Sn atom, as our fit to measured intermetallics also finds, with a wide scatter. That changes its energy above the hull only where elemental Sn is a competing phase.", "r²SCAN can give a metal moments that are too large, or that the real one lacks, and can choose the wrong order."], "caution": "Some of these results are doubtful; see the notes after them.", "structure": {"origin_choice": 2, "cell": {"a": 4.237, "c": 6.196}, "sites": [["Mg", "2c", 0.25, 0.25, 0.2798], ["Co", "2a", 0.75, 0.25, 0], ["Sn", "2c", 0.25, 0.25, 0.7608]], "relaxed_in": "r²SCAN", "starting_structure": "a calculated one from the Alexandria database"}, "values": {"neel_temperature_K": null, "mean_field_temperature_K": null, "curie_weiss_temperature_K": -309, "model_keeps_the_order": false, "magnon_bandwidth_meV": null, "mean_spins_with_what_they_induce_μB": {"Co": 1.04}, "chief_couplings": [{"pair": "Co–Co", "distance_Å": 3.0, "neighbours": 2, "spins": "opposed", "J_meV": -29.7}, {"pair": "Co–Co", "distance_Å": 3.0, "neighbours": 2, "spins": "parallel", "J_meV": -4.8}, {"pair": "Co–Co", "distance_Å": 4.24, "neighbours": 4, "spins": "opposed", "J_meV": -10.4}, {"pair": "Co–Co", "distance_Å": 5.99, "neighbours": 2, "spins": "parallel", "J_meV": 3.8}, {"pair": "Co–Co", "distance_Å": 5.99, "neighbours": 2, "spins": "parallel", "J_meV": 0.9}, {"pair": "Co–Co", "distance_Å": 6.2, "neighbours": 2, "spins": "opposed", "J_meV": 1.5}, {"pair": "Co–Co", "distance_Å": 6.7, "neighbours": 4, "spins": "opposed", "J_meV": -1.0}, {"pair": "Co–Co", "distance_Å": 6.7, "neighbours": 4, "spins": "parallel", "J_meV": 0.4}, {"pair": "Co–Co", "distance_Å": 7.51, "neighbours": 8, "spins": "parallel", "J_meV": 1.2}]}, "ground_state": {"method": "r²SCAN", "program": "dft", "energy_above_hull_meV_per_atom": 85, "magnetic_order": "antiferromagnetic"}, "notes_on_the_results": {"notes": ["In this calculation it is a metal.", "All of one atom's couplings add up to: Co +115 meV. In such a sum each counts as positive where it favours this order. The model fades them out between 12 and 24 Å, and each sum is of the faded ones, though the chief couplings are given whole. Pairs that the crystal's symmetry relates have different couplings in this order, which no Heisenberg model on a rigid lattice would give. One cause may be that the order strains the cell, so that the pairs' lengths differ from those listed by up to 0.06 Å. The couplings are therefore averaged for all but the magnons, and then add up to: Co +55.7 meV. In the model, parallel spins lie 68 meV per spin above this order, with the structure held.", "Cooled in UppASD, the model ends in a spiral or canted state, 0.07 meV per spin below this order. That gain is 0.2% of the cooled state's energy. In that state the Co–Co pairs at 3.00 Å that are opposed in this order have a mean cosine of +1.00, and the Co–Co pairs at 3.00 Å that are parallel in this order have a mean cosine of −1.00.", "In a classical Monte Carlo (UppASD) the cooled state orders at 108 K, against 216 K in mean field. Since that state isn't the collinear order that was calculated, neither of its temperatures is given as a value. Couplings from small turns may not hold so far from the calculated order, so they suggest only that turning some spins would lower it. Moments this small change their size as they turn, which the model leaves out, so the temperatures may be wrong by a factor of two or more.", "The response is on a k-mesh of 384 points, with a smearing of 0.1 eV.", "A metal's distant couplings converge slowly. In our test on 142 metals of up to 16 atoms, by the force theorem, a k-mesh 1.5 times as fine, with the couplings faded out by 36 Å, changed the mean-field temperature by a median 1%. It changed those stiffnesses and magnon speeds that we would give as values by a median 3%, and one in ten by over 14%, and it reversed the order's stability against small turns in 9 of the metals.", "The remaining notes are on the crystal's structure and ground state.", "In its magnetic order, a distortion strains the crystal by up to 1.0%, which is averaged out in the structure that is given."]}, "run_times": {"this_property": ["r²SCAN single point (12 atoms, 75 k-points, spin-polarised, light settings): 9 s on 4 vCPUs (AMD EPYC).", "r²SCAN single point with exchange couplings (12 atoms, 384 k-points, spin-polarised): 3.4 min on 16 vCPUs (Intel Xeon).", "UppASD, classical Heisenberg Monte Carlo temperature scan with the model's ground state and spin waves (4 spins and 2,056 couplings per cell, supercells of some thousands of spins): 16 min on 2 vCPUs (Intel Xeon).", "Together these used 87 vCPU-minutes."]}}